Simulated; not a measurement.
{"formula": "Rh3IrZn", "space_group": "C2/m", "property": "orbital make-up of the electronic states", "method": {"name": "r²SCAN, with Löwdin's projections of the states", "program": "our DFT code", "known_error": "In our tests on 61 crystals, our DFT code and VASP agreed within 0.05 eV on a centre and 1 point on a share nine times in ten, but another choice of orbitals often changes a share by 10 to 60% of itself, and typically moves a centre by 0.1 eV, or by 0.3 for an early metal's d and 0.7 for a metal's p."}, "notes": ["Our DFT code projects the states on free atoms' orbitals, made orthogonal by Löwdin's method, and our own script averages over energy, so counts and shares are approximate.", "A shell's centre is the mean energy of the middle 80% of its filled states, over all its element's atoms, and its marks are the means around their 10% and 90% points. Its count includes its share of the bonds, so a formally empty shell has one too.", "In our tests against measurement (in arXiv:1505.05245 and arXiv:2007.11150), r²SCAN put the d states of Zn and Cd 1.6 to 3.2 eV too high.", "Energies are from the Fermi level, and states are counted down to −12 eV, or −17 for Zn 3d. A shell may have gaps between its marks, so its centre is a mean and needn't be a level. Weight in a distant band can pull a mark far out, and the centre too.", "Densities of states are of both spins, and are converged to about 5%, except beside narrow peaks and in dips. Those at the Fermi level are averaged over about 0.1 eV, so beside a steep edge they take in its tail.", "The rest of the states lies in shells that aren't named, such as most elements' outer s, or in no orbital, as between the atoms. Most metals' empty p shells aren't projected on, so their neighbours' counts and shares take in part of that weight.", "These states are calculated without spin–orbit coupling, which would split Ir 5d."], "caution": "The crystal's structure or ground state is in some doubt; see the notes after the results.", "values": {"filled_shells": {"Rh 4d": {"electrons_per_atom": 8.3, "centre_eV": -2.91, "lower_mark_eV": -5.6, "upper_mark_eV": -0.6}, "Ir 5d": {"electrons_per_atom": 7.8, "centre_eV": -3.74, "lower_mark_eV": -6.2, "upper_mark_eV": -0.8}, "Zn 3d": {"electrons_per_atom": 10.0, "centre_eV": -7.2, "lower_mark_eV": -7.5, "upper_mark_eV": -6.2}}, "states_at_the_fermi_level_per_eV_per_atom": 0.98, "mean_states_per_eV_per_atom_in_ranges_from_the_fermi_level": {"−1.5 to 0 eV": 1.05, "−0.3 to 0 eV": 1.16, "0 to 0.3 eV": 0.99, "0 to 1.5 eV": 0.79}, "shares_at_the_fermi_level_percent": {"Rh 4d": 74, "Ir 5d": 18, "the rest": 8}, "states_at_the_fermi_level_per_eV_per_atom_of_its_element": {"Rh 4d": 1.2, "Ir 5d": 0.89, "Zn 3d": 0.024}}, "structure": {"cell": {"a": 16.369, "b": 2.716, "c": 6.417, "beta": 104.74}, "sites": [["Rh", "4i", 0.0153, 0, 0.2162], ["Rh", "4i", 0.1837, 0, 0.3855], ["Rh", "4i", 0.2147, 0, 0.8182], ["Ir", "4i", 0.4164, 0, 0.4237], ["Zn", "4i", 0.3834, 0, 0.9789]], "relaxed_in": "r²SCAN", "starting_structure": "a calculated one from the Alexandria database"}, "ground_state": {"method": "r²SCAN", "program": "our DFT code", "energy_above_hull_meV_per_atom": 80, "magnetic_order": "ferromagnetic", "kind_of_order_is_decided_in_this_method": false}, "notes_on_the_results": {"notes": ["Within 1.5 eV of the Fermi level the density of states, per eV and atom and averaged over about 0.1 eV, is highest (1.27) at −0.40 eV. Within 1.5 eV of the Fermi level it is lowest (0.31) at the upper end of that range.", "The remaining notes are on the crystal's structure and ground state.", "The magnetic order is undecided, since the lowest states are too close to rank with confidence. DFT often gives a metal weak moments that the real one lacks, so this one's may not be real."]}, "run_times": {"this_property": ["Our DFT code, r²SCAN single point with density of states (10 atoms, 1,014 k-points, 6,336-point k-mesh for the density of states, spin-polarised): 6.2 min on 16 vCPUs (Intel Xeon)."]}}